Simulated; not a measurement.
{"formula": "LiRh3Cd4", "space_group": "I4/mmm", "property": "optical response and colour of a metal", "method": {"name": "r²SCAN", "program": "dft", "known_error": "In our tests on 21 metals, its reflectance near 633 nm missed the measured one by 4 percentage points in the median, but by 19 to 28 in copper, TiN and AuAl₂, and in an earlier test by 38 in VN."}, "notes": ["The spectrum is that of independent particles, without local fields or spin–orbit coupling. The free electrons' damping isn't calculated, but taken as 0.1 eV. The transitions between bands are smeared by 0.1 eV, and their lifetimes, which would smooth peaks and dips, are left out.", "A reflectance is a flat surface's at normal incidence, and the colour is that of its mirror reflection in daylight. They and ε are means over polarisations. The film is free-standing and has that mean ε, and the sunlight is AM1.5G. The sphere is far smaller than the wavelength, and a value for a range is a mean over photon energy.", "The lowest plasmon is taken as the first energy at which ε₁ rises through zero with an ε₂ under 2, or under 5 if that zero is sharp. The strongest peak of energy loss can lie far higher. Over 8 eV ε₁ often grazes zero, so the plasmon can be many eV wide, and another zero could have counted. Its energy hasn't been tested against measurement."], "values": {"unscreened_plasma_energy_of_free_electrons_eV": 4.86, "least_unscreened_plasma_energy_over_polarisations_eV": 4.56, "polarisation_of_plasmon_and_onset": "none, as they are those of the mean ε", "lowest_plasmon_eV": 10.83, "interband_onset_eV": null, "reflectance_percent": {"450 nm": 46, "550 nm": 54, "633 nm": 60, "650 nm": 61}, "permittivity_at_633_nm": {"ε1": -7.3, "ε2": 15}, "interband_ε2": {"0.5 eV": 30, "0.75 eV": 29, "1 eV": 30, "1.25 eV": 28, "1.5 eV": 25, "2 eV": 14, "3 eV": 8.7, "5 eV": 5.1}, "plasmonic_quality_−ε1/ε2_at_633_nm": 0.5, "colour_CIELAB": {"L*": 79, "a*": 2, "b*": 9, "C*": 9}, "sunlight_absorbed_by_an_opaque_piece_percent": 40, "daylight_through_a_10_nm_film_percent": 35, "width_of_hyperbolic_range_eV": 0.0, "absorption_of_a_small_sphere_in_water_um2_per_um3": {"400 to 700 nm": 24, "700 to 1350 nm": 5.5}, "mean_interband_ε2_from_800_to_2500_nm": 28}, "structure": {"cell": {"a": 4.524, "c": 12.759}, "sites": [["Li", "2a", 0, 0, 0], ["Rh", "2b", 0, 0, 0.5], ["Rh", "4e", 0, 0, 0.2521], ["Cd", "8g", 0, 0.5, 0.1261]], "relaxed_in": "r²SCAN", "starting_structure": "a calculated one from the Alexandria database"}, "ground_state": {"method": "r²SCAN", "program": "dft", "energy_above_hull_meV_per_atom": 0, "magnetic_order": "none"}, "notes_on_the_results": {"notes": ["The free electrons' plasma energy is 4.86 eV (5.0 across c and 4.6 along c). The mean ε₁ first rises through zero at 3.39 eV, but with an ε₂ of 7.3 that is too damped to count as a plasmon. The lowest zero that is sharp, or has little loss, is the plasmon at 10.83 eV.", "Up to 8 eV, the mean ε₂ of the transitions between bands has local peaks of 9.5 at 4.3 eV and 4.9 at 7.0 eV. It is already over 1 at 0.3 eV, the lowest energy that is looked at, so no onset is given. A clear window, in which it stays under 1 just above the plasmon, is looked for only where the plasmon lies under 5 eV.", "At 633 nm, depending on the polarisation, it reflects 63% across c and 54% along c, a contrast of 9 points.", "Between 0.5 and 5 eV, a small sphere of it in water absorbs with its most prominent peak at 3.36 eV, where its cross-section for each volume is 41 μm² per μm³ and ε is −0.48 + 6.9i for the polarisation that absorbs most. By 5 eV that cross-section has risen further, to 99. The sphere's plasmon needs ε₁ near −3.5 and a small ε₂.", "From 2.40 eV to 2.84 eV, ε₁ is negative for one polarisation and positive for another, and that is the widest of several such stretches. But to count as hyperbolic it has to be larger in size than ε₂ in both, and no such range is 0.05 eV wide. Within that stretch it comes nearest at 2.64 eV, where ε is −3.2 + 8.5i across c and 3.8 + 11i along c."]}, "run_times": {"this_property": ["r²SCAN single point with independent-particle optics (8 atoms, 512 k-points, 125 bands, k·p interpolation between the k-points): 2.1 min on 4 vCPUs (Intel Xeon)."]}}